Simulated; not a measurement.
{"material": "amorphous SiO₂/largely crystalline HfO₂ with an oxide layer of 50% C and 50% Sr", "family": "dipole layers between amorphous silica and largely crystalline hafnia", "design": {"dopant": "C", "codopant": "Sr", "share": 50}, "added_cations_1e14_per_cm2": {"C": 3.63, "Sr": 3.63}, "method": "Learned potentials made this structure. NEP89 quenched the two films, and PET-MAD relaxed them, and then, with every mass set to 25 u, melted the middle of the stack at 5000 K, held it at 3200 K for 4.5 ps, cooled it to 1400 K in 9 ps and then to 100 K, and relaxed it. r²SCAN at 500 eV (PAW, Γ point, dipole correction) then relaxed it for up to 12 steps, towards 0.12 eV/Å. Atoms tagged 0 stayed where the potentials put them, and those tagged 2 moved as one body. The undoped stacks' and crystalline oxides' values were calculated beforehand in the DFT code, with the same PAW files. A threshold shift is the vacuum step of a blank, which is the same stack with a layer of HfO₂, less this stack's. In trials with C alone, no chain of bonds joined the silica to the hafnia in 12 of 16 cells. The shift of such a cell is that of two separate faces with the oxide between them, and not of a bonded gate stack. About half of the carbon was free CO₂.", "check_against_measurements": "This method missed its check: for six elements, differences between mean shifts were 0.32 V off, where 0.25 was allowed and predicting no change gives 0.44. That supports a large change's direction, and not its size. The other quantities are unchecked. No measured shift was compared for C. Measured with Sr alone, in other stacks: the most negative of five caps of unknown dose (Kirsch et al., Applied Physics Letters, 2008), whose shifts were 0.25 to 0.6 V in size (Sivasubramani et al., VLSI Symposium 2007).", "limits": "There is no silicon channel, gate metal or fixed charge, and the layer was put at the interface by hand. The potentials have no explicit long-range electrostatics. PET-MAD's energies favour large dipoles more than r²SCAN's do, so it probably exaggerates differences between layers. The slab's free faces can set its gap. The melt's height is fixed by an assumed volume for each oxide, which the added thickness mostly repeats.", "note": "This is one small glass. Its step scatters from glass to glass by 0.6 to 1.2 V, depending on the layer, so only the mean of many is a prediction. A state's shares are as the DFT code divides it among the atoms, and another division would give other shares.", "zero_of_the_shifts": "The blank only adds HfO₂ to HfO₂, which should shift nothing, yet its vacuum step lies 0.26 ± 0.05 V from that of the stack with no layer, for an unknown cause. So the zero of these shifts is unsure by about that much, and those from the blank were mostly more negative than the measured ones.", "threshold_shift_of_all_cells_V": {"mean": -0.908, "standard_error": 0.102, "cells": 125, "mean_from_the_stack_with_no_layer": -0.639}, "r2SCAN": {"vacuum_step_hafnia_less_silica_eV": -0.709, "slab_gap_eV": 3.924, "highest_filled_state_shares": {"O": 0.94, "Si": 0.04, "Hf": 0.0, "C": 0.0, "Sr": 0.02}, "lowest_empty_state_shares": {"O": 0.41, "Si": 0.0, "Hf": 0.59, "C": 0.0, "Sr": 0.0}, "threshold_shift_V": -1.196, "largest_force_left_eV_per_angstrom": 1.675, "dopants": {"C": {"effective_coordination_number": 2.62, "oxygen_bond_angstrom": 1.252, "share_of_its_oxygens_on_Si": 0.09, "share_of_its_oxygens_on_Hf": 0.36}, "Sr": {"effective_coordination_number": 6.21, "oxygen_bond_angstrom": 2.574, "share_of_its_oxygens_on_Si": 0.57, "share_of_its_oxygens_on_Hf": 0.22}}, "Si_O_Si_bridges": 45, "oxygens_on_one_Si": 6, "O_O_bonds": 0}, "structure_from_the_learned_potentials": {"cell_angstrom": [10.5, 10.5, 30.0], "elements": "O O O O O Si O Si O O O O Si O Si O Si O Si O O O O Si O Si Si Si O Si O O O Si O Si Si O Si Si O O Si O O Si O Si O O O O O O O Si Si O O O O Si O O O O O O Si O O Si O Hf O O O O Hf Hf O O Hf O O Hf O O Hf O Hf O O O O O Hf O Hf O O O O O O O Hf O O O Hf Hf Hf O O Hf O Hf Hf O O O Hf Hf Hf O O O O O O Hf Hf Hf O O Hf O O O O O O Hf O O O O O C O C O O Sr O O O C O Sr C Sr Sr", "tags": "00010111010101100110000000010110111000000010110111001100010111111011110112222121121122112121222212112222122121122112121222111122211211121111121211111111111111111111", "positions_angstrom": [[1.98, 3.914, 8.042], [7.871, 2.614, 8.16], [5.545, 5.747, 6.664], [5.19, 7.222, 10.682], [4.013, 0.08, 6.084], [2.124, 2.552, 13.168], [3.765, 4.652, 10.832], [0.719, 4.84, 11.758], [9.98, 6.447, 5.283], [8.117, 2.466, 12.622], [4.756, 4.007, 8.432], [5.429, 0.565, 11.857], [0.583, 4.335, 8.772], [6.827, 9.204, 10.443], [4.607, 7.622, 12.205], [0.914, 9.46, 9.022], [7.845, 2.907, 6.545], [2.8, 4.704, 16.302], [3.478, 9.628, 8.892], [8.814, 4.104, 6.024], [8.344, 1.584, 5.71], [6.611, 7.559, 8.342], [1.002, 4.284, 5.629], [5.262, 9.753, 6.7], [1.362, 9.98, 6.508], [8.335, 0.04, 6.232], [10.143, 5.045, 6.123], [8.824, 1.092, 12.046], [5.351, 8.254, 6.077], [6.85, 3.468, 12.506], [1.625, 1.841, 14.439], [2.798, 0.661, 8.336], [9.818, 5.589, 12.008], [6.471, 9.792, 11.922], [5.49, 9.844, 20.202], [9.176, 7.733, 5.921], [5.084, 4.227, 6.862], [10.095, 8.07, 7.218], [2.203, 3.553, 6.454], [0.196, 9.522, 7.573], [6.27, 3.27, 6.294], [4.989, 9.603, 8.287], [4.026, 0.932, 11.186], [9.394, 0.018, 7.487], [8.726, 1.474, 10.395], [4.723, 3.6, 10.043], [2.123, 1.965, 6.149], [3.454, 5.056, 12.398], [7.832, 10.391, 12.508], [6.015, 3.366, 11.067], [6.756, 10.362, 6.572], [8.835, 9.25, 5.303], [4.515, 6.129, 12.938], [5.795, 8.598, 12.798], [10.26, 2.956, 8.945], [2.582, 0.539, 6.737], [6.294, 7.138, 6.794], [3.411, 10.131, 10.455], [7.734, 7.048, 6.113], [5.94, 3.229, 13.859], [8.476, 4.233, 10.21], [8.349, 5.458, 11.299], [10.473, 8.101, 14.071], [1.936, 5.729, 12.347], [7.352, 5.006, 12.472], [10.331, 5.324, 7.725], [4.071, 2.122, 10.094], [0.904, 5.088, 10.136], [8.713, 2.805, 9.495], [2.804, 1.35, 12.189], [3.7, 4.014, 6.046], [6.577, 7.674, 9.953], [0.335, 5.278, 18.955], [1.819, 7.332, 23.19], [5.317, 0.649, 24.717], [0.069, 0.962, 22.891], [5.316, 3.456, 24.655], [5.383, 4.865, 20.992], [8.82, 2.082, 23.185], [5.468, 2.378, 17.953], [2.029, 2.241, 20.992], [1.817, 0.649, 24.712], [3.645, 3.617, 20.632], [8.534, 9.717, 19.683], [5.32, 8.709, 24.664], [5.32, 7.333, 23.194], [3.817, 10.104, 15.442], [0.083, 0.273, 17.879], [3.57, 9.997, 24.289], [3.641, 7.52, 19.083], [0.071, 9.999, 24.287], [6.863, 7.214, 18.973], [3.568, 0.963, 22.897], [8.819, 5.896, 24.715], [5.314, 5.895, 24.717], [7.073, 8.741, 22.712], [1.801, 1.365, 19.214], [0.069, 6.215, 22.895], [9.142, 1.089, 19.335], [7.24, 1.937, 18.866], [1.817, 5.895, 24.71], [3.568, 6.216, 22.895], [1.815, 3.456, 24.65], [7.068, 6.217, 22.902], [3.268, 3.727, 13.289], [3.562, 3.485, 22.7], [0.066, 4.745, 24.28], [5.289, 7.447, 21.08], [0.068, 8.736, 22.709], [0.544, 7.949, 18.851], [10.414, 3.975, 20.508], [3.565, 4.746, 24.281], [5.318, 2.081, 23.188], [8.574, 4.716, 20.237], [0.971, 3.289, 12.127], [7.07, 9.999, 24.293], [0.125, 2.577, 19.049], [1.818, 2.081, 23.181], [7.04, 8.573, 20.453], [1.822, 8.707, 24.659], [8.817, 3.457, 24.654], [0.064, 3.487, 22.696], [1.911, 6.271, 19.588], [5.228, 6.081, 19.434], [1.324, 9.342, 17.635], [8.786, 2.246, 21.011], [7.067, 3.49, 22.702], [7.069, 0.966, 22.904], [8.82, 8.708, 24.667], [1.221, 8.452, 15.865], [3.472, 5.043, 19.132], [7.067, 4.746, 24.286], [6.986, 3.485, 20.523], [3.811, 8.921, 20.537], [1.78, 4.857, 21.013], [8.824, 0.65, 24.714], [10.416, 8.822, 20.612], [3.6, 2.394, 18.878], [8.854, 7.629, 21.102], [2.471, 9.948, 19.401], [5.286, 2.341, 21.035], [3.577, 8.739, 22.707], [2.587, 0.465, 17.076], [8.82, 7.335, 23.195], [1.763, 7.719, 21.081], [7.844, 6.774, 10.536], [3.01, 8.145, 8.696], [0.243, 0.27, 20.41], [9.758, 7.372, 16.09], [3.781, 0.209, 16.511], [6.069, 4.247, 18.67], [1.668, 4.602, 16.076], [5.55, 2.944, 16.016], [0.53, 4.538, 15.86], [1.794, 9.932, 13.84], [10.326, 0.663, 12.271], [4.826, 0.595, 17.169], [3.162, 8.268, 12.274], [0.051, 7.919, 15.291], [7.402, 4.042, 15.399], [8.816, 6.031, 17.901], [6.373, 3.45, 15.143], [0.976, 1.06, 10.185], [1.642, 7.629, 10.434]]}, "structure_after_r2SCAN": {"cell_angstrom": [10.5, 10.5, 30.0], "elements": "O O O O O Si O Si O O O O Si O Si O Si O Si O O O O Si O Si Si Si O Si O O O Si O Si Si O Si Si O O Si O O Si O Si O O O O O O O Si Si O O O O Si O O O O O O Si O O Si O Hf O O O O Hf Hf O O Hf O O Hf O O Hf O Hf O O O O O Hf O Hf O O O O O O O Hf O O O Hf Hf Hf O O Hf O Hf Hf O O O Hf Hf Hf O O O O O O Hf Hf Hf O O Hf O O O O O O Hf O O O O O C O C O O Sr O O O C O Sr C Sr Sr", "tags": "00010111010101100110000000010110111000000010110111001100010111111011110112222121121122112121222212112222122121122112121222111122211211121111121211111111111111111111", "positions_angstrom": [[1.98, 3.914, 8.042], [7.871, 2.614, 8.16], [5.545, 5.747, 6.664], [5.267, 7.178, 10.683], [4.013, 0.08, 6.084], [2.127, 2.564, 13.179], [3.805, 4.659, 10.863], [0.745, 4.831, 11.747], [9.98, 6.447, 5.283], [8.137, 2.514, 12.596], [4.756, 4.007, 8.432], [5.442, 0.575, 11.818], [0.583, 4.335, 8.772], [6.852, 9.222, 10.429], [4.635, 7.606, 12.177], [0.914, 9.46, 9.022], [7.845, 2.907, 6.545], [1.644, 4.408, 15.948], [3.479, 9.623, 8.912], [8.814, 4.104, 6.024], [8.344, 1.584, 5.71], [6.611, 7.559, 8.342], [1.002, 4.284, 5.629], [5.262, 9.753, 6.7], [1.362, 9.98, 6.508], [8.335, 0.04, 6.232], [10.143, 5.045, 6.123], [8.813, 1.118, 12.027], [5.351, 8.254, 6.077], [6.858, 3.488, 12.389], [1.52, 1.887, 14.427], [2.798, 0.661, 8.336], [9.828, 5.526, 12.015], [6.476, 9.801, 11.91], [5.127, 9.444, 19.629], [9.176, 7.733, 5.921], [5.084, 4.227, 6.862], [10.095, 8.07, 7.218], [2.203, 3.553, 6.454], [0.196, 9.522, 7.573], [6.27, 3.27, 6.294], [4.989, 9.603, 8.287], [4.016, 0.943, 11.21], [9.394, 0.018, 7.487], [8.708, 1.492, 10.385], [4.718, 3.606, 10.028], [2.123, 1.965, 6.149], [3.464, 5.068, 12.42], [7.822, 10.429, 12.511], [6.078, 3.353, 10.937], [6.756, 10.362, 6.572], [8.835, 9.25, 5.303], [4.53, 6.135, 12.958], [5.824, 8.587, 12.759], [10.26, 2.956, 8.945], [2.582, 0.539, 6.737], [6.294, 7.138, 6.794], [3.39, 10.162, 10.461], [7.734, 7.048, 6.113], [5.846, 3.213, 13.637], [8.493, 4.265, 10.174], [8.376, 5.482, 11.274], [10.293, 8.036, 13.424], [1.943, 5.725, 12.353], [7.333, 5.032, 12.409], [10.331, 5.324, 7.725], [4.023, 2.15, 10.132], [0.916, 5.092, 10.13], [8.711, 2.822, 9.487], [2.81, 1.349, 12.234], [3.7, 4.014, 6.046], [6.623, 7.685, 9.949], [-0.135, 4.934, 18.39], [1.425, 6.942, 22.611], [4.922, 0.259, 24.139], [-0.326, 0.573, 22.313], [4.921, 3.066, 24.077], [4.96, 4.483, 20.444], [8.425, 1.692, 22.606], [5.085, 1.901, 17.551], [1.606, 1.879, 20.467], [1.422, 0.26, 24.134], [3.244, 3.255, 20.059], [8.167, 9.306, 19.054], [4.926, 8.319, 24.085], [4.925, 6.943, 22.616], [4.048, 9.973, 14.581], [-0.058, -0.084, 17.325], [3.175, 9.608, 23.711], [3.233, 7.163, 18.476], [-0.324, 9.61, 23.709], [6.453, 6.812, 18.356], [3.174, 0.574, 22.319], [8.425, 5.507, 24.136], [4.92, 5.506, 24.139], [6.678, 8.351, 22.134], [1.378, 1.008, 18.725], [-0.326, 5.826, 22.317], [8.78, 0.693, 18.778], [6.904, 1.531, 18.351], [1.423, 5.506, 24.132], [3.174, 5.826, 22.316], [1.421, 3.066, 24.072], [6.674, 5.827, 22.324], [3.259, 3.741, 13.314], [3.168, 3.096, 22.122], [-0.328, 4.355, 23.701], [4.908, 7.047, 20.487], [-0.326, 8.346, 22.131], [0.194, 7.588, 18.261], [9.991, 3.626, 19.945], [3.17, 4.356, 23.703], [4.923, 1.692, 22.61], [8.152, 4.356, 19.709], [1.004, 3.277, 12.088], [6.676, 9.609, 23.715], [-0.292, 2.221, 18.495], [1.423, 1.691, 22.603], [6.668, 8.158, 19.838], [1.427, 8.317, 24.08], [8.423, 3.068, 24.075], [-0.331, 3.097, 22.118], [1.491, 5.885, 18.974], [4.83, 5.681, 18.86], [1.158, 8.929, 17.122], [8.407, 1.851, 20.444], [6.672, 3.1, 22.124], [6.674, 0.577, 22.325], [8.426, 8.318, 24.088], [0.872, 8.064, 15.352], [3.078, 4.662, 18.544], [6.672, 4.357, 23.708], [6.607, 3.105, 19.98], [3.449, 8.525, 19.969], [1.375, 4.49, 20.407], [8.429, 0.26, 24.136], [10.023, 8.413, 20.028], [3.144, 1.99, 18.306], [8.456, 7.24, 20.524], [2.17, 9.648, 18.877], [4.877, 1.944, 20.392], [3.183, 8.35, 22.129], [2.548, -0.341, 16.241], [8.425, 6.946, 22.616], [1.37, 7.321, 20.49], [7.926, 6.814, 10.505], [3.016, 8.138, 8.754], [-0.157, -0.132, 19.867], [9.558, 6.756, 15.162], [3.807, -0.258, 15.778], [5.653, 3.81, 18.171], [0.549, 4.058, 15.803], [5.289, 2.583, 15.65], [-0.573, 3.755, 15.66], [1.622, 9.928, 13.722], [10.317, 0.686, 12.241], [4.69, 0.12, 16.658], [3.18, 8.224, 12.171], [-0.179, 7.565, 14.585], [6.894, 4.122, 15.422], [8.332, 5.587, 17.143], [6.061, 3.352, 14.966], [0.998, 1.075, 10.167], [1.575, 7.65, 10.476]]}, "run_times": ["melt and quench of 2 cells with the learned potential PET-MAD, 64 runs (164 atoms): 3,120 to 6,365 s each on 4 vCPUs (AMD EPYC, Intel Xeon).", "r²SCAN relaxation, 126 runs (164 atoms): 110 to 1,113 s each on 16 vCPUs (AMD EPYC, Intel Xeon).", "HSE06 single point, 4 runs (164 atoms): 417 to 576 s each on 16 vCPUs (AMD EPYC)."]}